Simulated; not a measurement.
{"formula": "YGa6Al", "space_group": "P4/mmm", "property": "relaxed structure and formation energy", "method": {"name": "r²SCAN", "program": "dft", "known_error": "On alloys and other crystals with few anions or none in our tests, it missed measured formation enthalpies by 0.05 eV per atom and volumes by 1.5% on average. Its competing phases and elements may have used any of our builds. Put on one zero, their energies agreed within 0.13 meV per atom in nine of ten, but about one magnetic run in fifty ended in another state."}, "notes": ["A learned potential took the relaxation's first steps, and DFT finished it. No distortion of lower symmetry was looked for, except any that an order of spins or orbitals brings, so the crystal may be unstable against one.", "The hull is built from a list of measured and predicted phases of these elements, in the same method. Most of those were relaxed by a learned potential and then loosely by DFT, which in a few left the potential's cell as it was.", "In our tests the cohesive energies of 22 transition metals missed by 0.4 eV per atom on average, and a compound carries its elements' errors in proportion.", "The states at the Fermi level are averaged over about 0.1 eV.", "A label such as Ga1 counts that element's sites, in the structure's order.", "The formation energy is relative to hcp Y (ferromagnetic in r²SCAN, unlike the real metal; the moments lower that metal by about 40 meV per Y atom), α-Ga and fcc Al.", "Our list of phases has no other structure of this formula, so none was compared."], "values": {"formation_energy_eV_per_atom": -0.173, "energy_above_hull_meV_per_atom": 129, "cohesive_energy_eV_per_atom": 3.27, "band_gap_eV": 0.0, "states_at_fermi_level_per_eV_per_atom": 0.36, "unenhanced_sommerfeld_coefficient_mJ_per_K2_per_mol_of_atoms": 0.86, "density_g_per_cm3": 6.04, "volume_Å3_per_atom": 18.36, "magnetic_order": "none", "dimensions_of_bonding": 3, "is_polar": false, "nearest_neighbours_Å": {"Ga–Al": 2.8, "Ga–Ga": 2.81, "Y–Ga": 3.05}, "neighbours": {"Y": "12 Ga at 3.05 Å [cuboctahedron]", "Ga1": "8 Ga at 2.93 Å, 2 Y at 3.05 Å and 2 Al at 3.05 Å [cuboctahedron]", "Ga2": "2 Al at 2.80 Å, 8 Ga (2 at 2.81, 4 at 2.93 and 2 at 3.29 Å) and 2 Y at 3.05 Å [cuboctahedron]", "Al": "12 Ga (8 at 2.80 and 4 at 3.05 Å) [cuboctahedron]"}, "shortest_distances_of_other_pairs_Å": {"Y–Y": 3.94, "Al–Al": 3.94}, "lowest_mixture_of_other_formulas": [{"formula": "YGa6", "space_group": "P4/nbm", "share_of_atoms": 0.875, "formation_energy_eV_per_atom": -0.345, "structure_is_from": "the Materials Project"}, {"formula": "Al", "share_of_atoms": 0.125}], "energy_above_that_mixture_meV_per_atom": 129}, "structure": {"cell": {"a": 6.104, "c": 3.941}, "sites": [["Y", "1a", 0, 0, 0], ["Ga", "2f", 0, 0.5, 0], ["Ga", "4k", 0.2696, 0.2696, 0.5], ["Al", "1c", 0.5, 0.5, 0]], "relaxed_in": "r²SCAN", "before_relaxation": {"source": "a calculated one from the Alexandria database", "space_group": "P4/mmm", "cell": {"a": 6.214, "c": 3.937}, "sites": [["Y", "1a", 0, 0, 0], ["Ga", "2f", 0, 0.5, 0], ["Ga", "4k", 0.269, 0.269, 0.5], ["Al", "1c", 0.5, 0.5, 0]]}}, "notes_on_the_results": {"notes": ["No moments survive from a start with parallel spins."]}, "run_times": {"relaxation_and_ground_state": ["The learned potential PET-MAD, first guess at the structure, which DFT may not use (8 atoms): 13 s on 4 vCPUs (Intel Xeon).", "r²SCAN single point, 4 runs (8 atoms): from 7 s (192 k-points, light settings) to 12 s (576 k-points) on 4 vCPUs (AMD EPYC), summing to 40 s.", "r²SCAN relaxation (8 atoms, 250 k-points, 8 steps): 19 s on 4 vCPUs (AMD EPYC).", "r²SCAN relaxation (8 atoms, 576 k-points, 4 steps): 10 s on 16 vCPUs (AMD EPYC).", "r²SCAN single point with band energies (8 atoms, 300 k-points, bands at 163 k-points): 14 s on 4 vCPUs (AMD EPYC).", "Together these used 8.4 vCPU-minutes."]}}